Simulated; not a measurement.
{"formula": "In2SnO5", "space_group": "Cmcm", "property": "point defect", "of": {"defect": "Cl on O's site", "site": ["O", "8f", 0, 0.0503, 0.1158]}, "method": {"name": "r²SCAN supercell at one k-point, searched from several starting structures in PBEsol, relaxed in VASP, given its energies by single points in our DFT code, corrected for its size, and set against HSE06's band edges", "program": "VASP 6.6.1 for the supercells' structures, with our DFT code for their energies, our DFT code for the band edges and the permittivity, and pydefect 0.10.1 for the correction", "known_error": "Twenty donors' levels were 0.15 eV from measured ones on average, but the seven deeper than 0.1 eV were 0.4 off and the worst 1.4; formation energies were 0.5 eV off for Schottky and Frenkel pairs, nearly all in halides, and a like calculation of neutral oxygen vacancies was 0.8 eV off. All those tests but the oxygen vacancies' had VASP's energies for the supercells, and not our DFT code's. The cells weren't relaxed again in our DFT code, which would usually change the energies only slightly."}, "notes": ["The remaining notes are on the crystal's structure and ground state.", "The gap of an oxide of Zn, Cd, In or tetravalent Sn in r²SCAN is often half the real one."], "caution": "Some of these results are doubtful; see the notes after them.", "structure": {"cell": {"a": 4.019, "b": 10.726, "c": 10.5}, "sites": [["Sn", "4c", 0, 0.182, 0.25], ["In", "8f", 0, 0.1379, 0.5668], ["O", "4c", 0, 0.7451, 0.25], ["O", "8f", 0, 0.0503, 0.1158], ["O", "8f", 0, 0.2995, 0.0866]], "relaxed_in": "r²SCAN", "starting_structure": "a guess, made by putting other elements into a known structure and scaling its cell"}, "values": {"host_band_gap_eV": 2.92, "stable_charges": [1, 0], "further_charges_may_be_stable": true, "transition_levels": [{"charges": "+1/0", "above_valence_band_eV": 2.89, "below_conduction_band_eV": 0.03, "kind": "shallow donor"}], "formation_energy_with_fermi_level_at_valence_band_top_eV": {"+1": -1.77, "0": 1.12}, "formation_energy_with_fermi_level_in_mid_gap_eV": -0.31, "growth_for_these_energies": {"favours_the_defect": "most", "chemical_potentials_from_elements_at_0_K_eV": {"Cl": -1.76, "O": -2.8}, "in_equilibrium_with": ["the phases into which the crystal would decompose, in its place", "elemental Sn", "solid In₂O₃ from the Materials Project", "solid SnO₂ from the Materials Project", "solid InOCl from the Materials Project"]}}, "ground_state": {"method": "r²SCAN", "program": "our DFT code", "energy_above_hull_meV_per_atom": 58, "magnetic_order": "none"}, "notes_on_the_results": {"notes": ["Charges from +1 to −1 were calculated, in a supercell of 80 atoms whose images lie 10.5 Å apart. There, at one mean-value k-point, away from Γ, VASP relaxed 13 defect structures with PBEsol, and then, with r²SCAN, the best at each charge that the defect held. A relaxation stops, often at its first step in the second functional, once it is predicted to gain under 4 meV more in the first or 8 meV in the second, and that gain is counted. One that runs out of steps may have up to 50 meV left. The size correction (after Kumagai and Oba) uses a static permittivity of 8.4 to 12.8 by axis. Of three sites it is on the one that is lowest at a charge of +1, by 0.54 and 0.64 eV in PBEsol. Its other charges were started only there, and on another site its levels may differ.", "Aligned by the mean electrostatic potential, HSE06's valence-band top lies 0.70 eV below r²SCAN's, and its conduction-band bottom 0.23 eV above r²SCAN's, whose gap is 2.00 eV with the supercell's settings. These values leave out spin–orbit coupling, which hardly changes the ground state's gap. Unless it is said below, a deep level stays put while those edges move, so its depth changes by that edge's shift.", "The formation energies and levels are from single points in our DFT code with r²SCAN, at the same k-point, on the structures that VASP relaxed: the perfect cell's and the defect's at a charge of +1. The elements' energies are our DFT code's too, as the chemical potentials are. The structures, the spins, the orbitals that decide which states count and the band masses are VASP's. So are r²SCAN's own gap and band edges above. Any other structure's energy is VASP's, plus the two codes' difference at the nearest of those charges.", "The level (+1/0) is shallow: no deeper state of its electron was found by a search that began in PBEsol, and a hydrogen-like model with a calculated band mass of 0.24 free-electron masses binds it by roughly 0.031 eV.", "At a charge of +1, it has 2 In at 2.49 to 2.79 Å, 1 Sn at 2.50 Å and 5 O at 2.84 to 3.01 Å, where O had 1 Sn at 1.99 Å, 2 In at 2.08 to 2.14 Å and 3 O at 2.66 to 2.82 Å, and lies 1.2 Å off the site.", "These energies put the crystal 58 meV per atom above its competing phases of other formulas, so it is taken as level with them, which narrows the chemical potentials' range or fixes them.", "At a charge of −1 the extra electrons spread widely from each of the search's usual starting structures that settled in PBEsol, whose conduction band lies too low. So four distorted starting structures were relaxed again at a k-point where that band lies 1.27 eV higher. The lowest structure that kept those electrons localised was relaxed in r²SCAN at the usual k-point, but gave no such state there. A DX centre isn't ruled out.", "Cl₂ and O₂ are taken as no richer than at 1000 K and 1 bar, and all else is at 0 K. With the Fermi level less than 1.77 eV above the valence-band top its energy is below zero, so it would form until it had pushed the Fermi level back. No growth is in equilibrium with so unstable a crystal. Its own atoms' chemical potentials are on average 0.06 eV higher than those that are used, and one element's may be many times that, which would shift the formation energies, but not the levels. The supercell's shape and volume were held, and the strain around this Cl reaches its images, so the formation energies may be too high or too low.", "Only the nearest neighbours are listed, so longer bonds may be left out. HSE06 often makes so wide a gap too narrow, by a few tenths of an eV or, in the widest, by over 2 eV, so levels may lie further from one edge or both than is given, and one just inside the true gap may be missed. The edges' error also passes into the formation energies of charged states, and of those with a shallow or localised carrier."]}, "run_times": {"this_property": ["Our DFT code, r²SCAN single point (16 atoms, 48 k-points): 8 s on 4 vCPUs (AMD EPYC).", "Our DFT code, HSE06 single point with band energies (16 atoms, 81 k-points, bands at 3 k-points): 2.0 min on 16 vCPUs (AMD EPYC).", "Our DFT code, r²SCAN single point with band energies (16 atoms, 96 k-points, bands at 4 k-points): 9 s on 4 vCPUs (AMD EPYC).", "Our DFT code, r²SCAN DFPT Γ-point phonons, permittivity and Born charges with their ground state (16 atoms, 80 k-points, further k-points of its own for the field's response): 72 s on 16 vCPUs (AMD EPYC).", "pydefect, finite-size charge corrections, 14 runs: 2 to 3 s each on 4 vCPUs (AMD EPYC), summing to 36 s.", "Our DFT code, r²SCAN single point, 2 runs (80 atoms, 1 k-point): 29 s (charged cell) and 38 s on 4 vCPUs (Intel Xeon).", "Its runs, timed or not, include those on the perfect crystal, and any on an element, but not those behind its hull of competing phases."]}}